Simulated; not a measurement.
{"formula": "Pd2Ge0.238As0.762", "space_group": "P-62m", "property": "random alloy", "of": {"alloy": "Pd2Ge1-xAsx", "x": 0.762}, "method": {"name": "r²SCAN on a special quasirandom cell of 63 atoms, at 0 K and without the entropy of mixing", "program": "The DFT code, and icet 4.0 for the arrangement", "known_error": "We have no test on such alloys, and in our tests on eight alloys of two metals, the mixing energy missed the measured or fitted one by 17 meV per atom on average, and by 48 in Cu–Au."}, "notes": ["Neither end member was found to have moments, and the cell was calculated without spin.", "The distances are means over each shared site's 9 nearest atoms.", "Ge is spread evenly over 2 kinds of site, though real atoms may prefer one."], "structure": {"cell": {"a": 6.684, "c": 3.597}, "sites": [["Pd", "3f", 0.3926, 0, 0], ["Pd", "3g", 0.7335, 0, 0.5], [{"Ge": 0.238, "As": 0.762}, "1a", 0, 0, 0], [{"Ge": 0.238, "As": 0.762}, "2d", "1/3", "2/3", 0.5]], "relaxed_in": "r²SCAN", "starting_structure": "one between the relaxed Pd2Ge and Pd2As, both begun in the structure of Pd2Ge, which is a calculated one from the Materials Project"}, "values": {"mixing_energy_meV_per_atom": -5.2, "interaction_parameter_eV_per_shared_site": -0.086, "formation_energy_eV_per_atom": -0.403, "density_g_per_cm3": 10.28, "volume_Å3_per_atom": 15.46, "volume_above_vegards_law_percent": -0.2, "mean_nearest_neighbour_distances_Å": {"Pd–Ge": 2.6, "Pd–As": 2.63}}, "ground_state": {"method": "r²SCAN", "program": "dft", "energy_above_hull_meV_per_atom": 16}, "notes_on_the_results": {"notes": ["Among measured and predicted phases the hull is of Pd6GeAs2 (P-62m), Pd7As3 (R-3) and PdAs2 (Pa-3), and lies 21 meV per atom below the end members in this structure, from which the mixing energy is taken.", "The mixing energy takes the end members on the cell's own k-points, and would be −5.1 meV per atom with them on their usual meshes. In our tests on small cells of metals, the k-points left errors of up to 4 meV per atom in the mixing energy.", "The structure is the supercell's average, in Pd2Ge's symmetry, and the atoms lie up to 0.09 Å from its sites. A learned potential took the relaxation's first steps, and DFT finished it.", "The formation energy is relative to fcc Pd (ferromagnetic in r²SCAN, unlike the real metal; the moments lower that metal by about 10 meV per Pd atom), black As (not its usual form) and diamond Ge."]}, "run_times": {"this_property": ["r²SCAN single point, 5 runs (9 atoms): from 13 s (270 k-points, spin-polarised, light settings) to 34 s (112 k-points, spin-polarised) on 4 vCPUs, summing to 1.8 min.", "r²SCAN relaxation (9 atoms, 396 k-points, 4 steps): 9 s on 16 vCPUs (Intel Xeon).", "r²SCAN relaxation (9 atoms, 896 k-points, 4 steps): 39 s on 4 vCPUs (Intel Xeon 6975P-C).", "r²SCAN single point with band energies (9 atoms, 396 k-points, bands at 158 k-points): 26 s on 4 vCPUs (Intel Xeon 6975P-C).", "The learned potential PET-MAD, first guess at the structure, which DFT may not use (9 atoms): 14 s on 4 vCPUs (AMD EPYC).", "r²SCAN single point, 5 runs (9 atoms): from 13 s (96 k-points, spin-polarised) to 33 s (896 k-points) on 4 vCPUs (AMD EPYC), summing to 1.8 min.", "r²SCAN single point, 3 runs: from 27 s (9 atoms, 700 k-points) to 3.9 min (63 atoms, 100 k-points) on 16 vCPUs (AMD EPYC), summing to 4.9 min.", "r²SCAN relaxation (9 atoms, 360 k-points, 5 steps): 26 s on 4 vCPUs (AMD EPYC).", "r²SCAN relaxation, 2 runs (5 steps): 16 s (9 atoms, 896 k-points) and 5.0 min (63 atoms, 48 k-points) on 16 vCPUs (AMD EPYC).", "r²SCAN single point with band energies (9 atoms, 396 k-points, bands at 148 k-points): 42 s on 4 vCPUs (AMD EPYC).", "The learned potential PET-MAD, relaxations of the shaken end members, with the choice of their supercell (63 atoms): 1.7 min on 4 vCPUs (AMD EPYC).", "icet and the learned potential PET-MAD, search for a special quasirandom structure, and its relaxation to start DFT from (63 atoms): 71 s on 4 vCPUs (AMD EPYC).", "Together these used 3.4 vCPU-hours.", "Its runs, timed or not, include those on its pure end members."]}}